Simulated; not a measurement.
{"formula": "CsCoBr4", "space_group": "I4_122", "property": "relaxed structure and formation energy", "method": {"name": "r²SCAN+U+rVV10 (U = 2.3 eV on Co)", "program": "dft", "known_error": "On oxides and halides with a U in our tests, it missed measured formation enthalpies by 0.03 eV per atom and volumes by 2% on average. Its competing phases and elements may have used any of our builds. Put on one zero, their energies agreed within 0.13 meV per atom in nine of ten, but about one magnetic run in fifty ended in another state."}, "notes": ["A learned potential took the relaxation's first steps, and DFT finished it. No distortion of lower symmetry was looked for, except any that an order of spins or orbitals brings, so the crystal may be unstable against one.", "The hull is built from a list of measured and predicted phases of these elements, in the same method. Most of those were relaxed by a learned potential and then loosely by DFT, which in a few left the potential's cell as it was.", "The energies of the metals with a U, and of O₂, F₂ and Cl₂, each have a shift that is fitted to measured formation enthalpies.", "The formation energy is relative to bcc Cs, Co's fitted energy and solid Br₂.", "Our list of phases has no other structure of this formula, so none was compared.", "In our tests on five chlorides and bromides, the gap in r²SCAN with a U was up to 1.5 eV too narrow.", "r²SCAN+U+rVV10 can choose the wrong magnetic order, or give one to a crystal that really has none.", "With a U, an order of the d orbitals can distort a crystal far more than it really does."], "caution": "Some of these results are doubtful; see the notes after them.", "values": {"formation_energy_eV_per_atom": -0.889, "energy_above_hull_meV_per_atom": 182, "band_gap_eV": 1.32, "gap_is_direct": false, "least_direct_gap_eV": 1.37, "density_g_per_cm3": 3.35, "volume_Å3_per_atom": 42.31, "magnetic_order": "antiferromagnetic", "kind_of_order_is_decided_in_this_method": true, "net_moment_μB_per_formula_unit": 0.0, "dimensions_of_bonding": 3, "is_polar": false, "nearest_neighbours_Å": {"Co–Br": 2.32, "Cs–Br": 3.58}, "neighbours": {"Cs": "8 Br (4 at 3.58 and 4 at 3.63 Å) [CsBr₈ triangular dodecahedron]", "Co": "4 Br at 2.32 Å [CoBr₄ tetrahedron, angles 106 to 112°]", "Br": "1 Co at 2.32 Å and 2 Cs at 3.58 and 3.63 Å"}, "lowest_mixture_of_other_formulas": [{"formula": "CsCoBr3", "space_group": "P6_3/mmc", "share_of_atoms": 0.556, "formation_energy_eV_per_atom": -1.277, "structure_is_by_analogy": true}, {"formula": "CsBr4", "space_group": "P2_1/c", "share_of_atoms": 0.278, "formation_energy_eV_per_atom": -0.894, "structure_is_by_analogy": true}, {"formula": "CoBr2", "space_group": "P-3m1", "share_of_atoms": 0.167, "formation_energy_eV_per_atom": -0.679, "structure_is_from": "the Materials Project"}], "energy_above_that_mixture_meV_per_atom": 182}, "structure": {"cell": {"a": 10.779, "c": 8.74}, "sites": [["Cs", "4a", 0, 0, 0], ["Co", "4b", 0, 0, 0.5], ["Br", "16g", 0.0046, 0.1787, 0.3519]], "relaxed_in": "r²SCAN+U+rVV10 (U = 2.3 eV on Co)", "before_relaxation": {"source": "a calculated one from the Alexandria database", "space_group": "I4_1/amd", "origin_choice": 2, "cell": {"a": 11.199, "c": 9.118}, "sites": [["Cs", "4a", 0, 0.75, 0.125], ["Co", "4b", 0, 0.25, 0.375], ["Br", "16h", 0, 0.0812, 0.2254]]}}, "notes_on_the_results": {"notes": ["The crystal's structure is within 0.1 Å of space group I4_1/amd.", "The crystal's relaxation began in space group I4_1/amd with 12 atoms in the primitive cell, and didn't keep that symmetry.", "Occupations of the d shells' natural orbitals, out of 1 for each spin, with U = 2.3 eV on Co: Co, majority 1.00 × 5 and minority 1.00, 0.46, 0.33, 0.22, 0.19.", "The electrons with a U may settle in several states, and this is the lowest that a search found in this cell. The orbitals with a U have less symmetry than the starting structure, and the atoms were free to follow.", "The band gap is indirect, from a point near k = (0.5, 0.48, 0.5) to a point near k = (0, 0, 0.44). The least direct gap lies at a point near k = (0.42, 0.39, 0.5). Here k is in the reciprocal axes of the conventional cell."]}, "run_times": {"relaxation_and_ground_state": ["The learned potential PET-OMat, first guess at the structure, which DFT may not use (12 atoms): 10 s on 4 vCPUs (AMD EPYC).", "r²SCAN+U+rVV10 single point, 10 runs (12 atoms, spin-polarised): from 22 s to 52 s (both of those: 3×3×3 k-mesh) on 4 vCPUs (Intel Xeon), summing to 7.0 min.", "r²SCAN+U+rVV10 single point, 3 runs (24 atoms, 16 k-points, spin-polarised, light settings): 17 to 35 s each on 16 vCPUs, summing to 86 s.", "r²SCAN+U+rVV10 search for the lowest filling of the orbitals, 3 runs (12 atoms, spin-polarised, light settings): from 1.8 min (2×2×2 k-mesh) to 13 min (4 k-points) on 4 vCPUs (Intel Xeon), summing to 27 min.", "r²SCAN+U+rVV10 relaxation, 5 runs (12 atoms, spin-polarised): from 20 s (3×3×3 k-mesh, 2 steps) to 44 s (96 k-points, 4 steps) on 16 vCPUs (Intel Xeon), summing to 2.5 min.", "r²SCAN+U+rVV10 single point (12 atoms, 3×3×3 k-mesh, light settings): 40 s on 4 vCPUs (Intel Xeon).", "r²SCAN+U+rVV10 single point with band energies, 4 runs (12 atoms, 96 k-points, spin-polarised): from 27 s (bands at 15 k-points) to 64 s (bands at 30 k-points) on 16 vCPUs (Intel Xeon), summing to 3.2 min.", "Together these used 4.2 vCPU-hours."]}}